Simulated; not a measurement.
{"formula": "Sr2Pd3Sb2", "space_group": "P2_1/c", "property": "Mössbauer parameters", "of": {"nucleus": "121Sb"}, "method": {"name": "r²SCAN+rVV10", "program": "dft", "known_error": "In our tests its isomer shifts missed 16 measured ones by 0.5 mm/s on average, and its quadrupole couplings missed 83 measured ones of various elements, three of them Sb's, by 10% in the median."}, "notes": ["The parameters are for atoms at rest. Velocities are for the γ ray of 37.13 keV. The coupling is eQVzz, for the ground level's tabulated quadrupole moment Q of −543 mb (Stone, IAEA, INDC(NDS)-0833, 2021).", "The isomer shift is against InSb, from the density at the nucleus by a straight line that is fitted to the measured shifts of 16 sites. In our tests that line put InSb itself at +0.47 mm/s, and not at zero. How well it ranks similar crystals hasn't been tested.", "Spin–orbit coupling is left out, which can move the gradients at and beside Sb. In our tests it moved some heavy elements' by next to nothing, and Bi's in Bi₂Se₃ by over half."], "structure": {"cell": {"a": 6.446, "b": 8.347, "c": 7.637, "beta": 121.11}, "sites": [["Sr", "4e", 0.1879, 0.1439, 0.4276], ["Pd", "2a", 0, 0, 0], ["Pd", "4e", 0.4898, 0.5706, 0.3352], ["Sb", "4e", 0.3044, 0.7207, 0.5419]], "relaxed_in": "r²SCAN+rVV10", "starting_structure": "a calculated one from the Alexandria database"}, "values": {"sites": {"Sb": {"isomer_shift_mm_per_s": 1.42, "quadrupole_coupling_mm_per_s": -10.34, "Vzz_1e21_V_per_m2": 23.6, "asymmetry": 0.3, "Vzz_axis": "along c"}}}, "ground_state": {"method": "r²SCAN+rVV10", "program": "dft", "energy_above_hull_meV_per_atom": 98, "magnetic_order": "none"}, "notes_on_the_results": {"notes": ["By Löwdin's projections, Sb's valence shell holds 1.48 s and 3.65 p electrons, of which the p orbital along the axis of Vzz holds 1.05 electrons, and the two across it 1.30 each on average. These counts move charge from anions to cations, so they compare only between sites with like neighbours, and to about 0.03 electron. In our tests such counts followed large changes of a gradient, but not always those of about 10%. In a few test crystals an s electron was worth about −19 mm/s of shift, and a p electron +1."]}, "run_times": {"this_property": ["r²SCAN+rVV10 single point with electric field gradients, 2 runs (14 atoms): 29 s (252 k-points) and 44 s (540 k-points) on 16 vCPUs (Intel Xeon).", "r²SCAN+rVV10 single point (14 atoms, 252 k-points): 39 s on 16 vCPUs (Intel Xeon).", "Together these used 30 vCPU-minutes."]}}